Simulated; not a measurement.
{"formula": "ScTa2C3", "space_group": "Immm", "property": "relaxed structure and formation energy", "method": {"name": "r²SCAN", "program": "dft", "known_error": "On alloys and other crystals with few anions or none in our tests, it missed measured formation enthalpies by 0.05 eV per atom and volumes by 1.5% on average. Its competing phases and elements may have used one too. Put on one zero, their energies agreed within 0.13 meV per atom in nine of ten, but about one magnetic run in fifty ended in another state."}, "notes": ["A learned potential took the relaxation's first steps, and DFT finished it. No distortion of lower symmetry was looked for, except any that an order of spins or orbitals brings, so the crystal may be unstable against one.", "The values with spin–orbit coupling rest on a further run, with no atom moved. All the others leave it out.", "The hull is built from a list of measured and predicted phases of these elements, in the same method. Most of those were relaxed by a learned potential and then loosely by DFT, which in a few left the potential's cell as it was.", "In our tests the cohesive energies of 22 transition metals missed by 0.4 eV per atom on average, and a compound carries its elements' errors in proportion.", "The states at the Fermi level are averaged over about 0.1 eV.", "A label such as C1 counts that element's sites, in the structure's order.", "The formation energy is relative to hcp Sc (ferromagnetic in r²SCAN, unlike the real metal; the moments lower that metal by about 40 meV per Sc atom), bcc Ta and graphite.", "Our list of phases has no other structure of this formula, so none was compared."], "structure": {"cell": {"a": 3.18, "b": 4.484, "c": 9.579}, "sites": [["Sc", "2a", 0, 0, 0], ["Ta", "4i", 0, 0, 0.335], ["C", "2d", 0.5, 0, 0.5], ["C", "4j", 0.5, 0, 0.1725]], "relaxed_in": "r²SCAN", "before_relaxation": {"source": "a calculated one from the Alexandria database", "space_group": "Immm", "cell": {"a": 3.192, "b": 4.508, "c": 9.595}, "sites": [["Sc", "2a", 0, 0, 0], ["Ta", "4i", 0, 0, 0.3352], ["C", "2d", 0.5, 0, 0.5], ["C", "4j", 0.5, 0, 0.1721]]}}, "values": {"formation_energy_eV_per_atom": -0.83, "energy_above_hull_meV_per_atom": 0, "cohesive_energy_eV_per_atom": 7.96, "band_gap_eV": 0.0, "states_at_fermi_level_per_eV_per_atom": 0.23, "unenhanced_sommerfeld_coefficient_mJ_per_K2_per_mol_of_atoms": 0.55, "density_g_per_cm3": 10.77, "volume_Å3_per_atom": 11.38, "magnetic_order": "none", "formation_energy_with_spin_orbit_eV_per_atom": -0.826, "band_gap_with_spin_orbit_eV": 0.0, "states_at_fermi_level_with_spin_orbit_per_eV_per_atom": 0.23, "dimensions_of_bonding": 3, "is_polar": false, "nearest_neighbours_Å": {"Ta–C": 2.23, "Sc–C": 2.24}, "neighbours": {"Sc": "6 C (2 at 2.24 and 4 at 2.29 Å), 10 Ta (8 at 3.17 and 2 at 3.21 Å) and 2 Sc at 3.18 Å [ScC₆ octahedron]", "Ta": "6 C (2 at 2.23 and 4 at 2.24 Å), 7 Ta (1 at 3.16, 2 at 3.18 and 4 at 3.20 Å) and 5 Sc (4 at 3.17 and 1 at 3.21 Å) [TaC₆ octahedron]", "C1": "4 Ta at 2.24 Å and 2 Sc at 2.24 Å", "C2": "4 Ta (2 at 2.23 and 2 at 2.24 Å) and 2 Sc at 2.29 Å"}, "lowest_mixture_of_other_formulas": [{"formula": "Sc2Ta3C5", "space_group": "C2/m", "share_of_atoms": 0.556, "formation_energy_eV_per_atom": -0.83, "structure_is_from": "our own calculations"}, {"formula": "ScTa3C4", "space_group": "Cmmm", "share_of_atoms": 0.444, "formation_energy_eV_per_atom": -0.808, "structure_is_from": "Alexandria"}], "energy_above_that_mixture_meV_per_atom": -10}, "notes_on_the_results": {"notes": ["Through its 6 C, Sc shares edges with 2 Sc and 10 Ta, and corners with 2 Sc (Sc–C–Sc 180°) and 4 Ta. Through its 6 C, Ta shares edges with 5 Sc and 7 Ta, and corners with 2 Sc and 4 Ta (Ta–C–Ta 176 to 180°).", "The relaxed crystal is itself among the listed phases, one from Alexandria.", "No lower state came from starting with parallel spins."]}, "run_times": {"relaxation_and_ground_state": ["The learned potential PET-MAD, first guess at the structure, which DFT may not use (6 atoms): 11 s on 4 vCPUs (AMD EPYC).", "r²SCAN single point, 5 runs (6 atoms): from 7 s (480 k-points, light settings) to 14 s (1,296 k-points) on 4 vCPUs (AMD EPYC), summing to 47 s.", "r²SCAN relaxation (6 atoms, 540 k-points, 5 steps): 13 s on 4 vCPUs (AMD EPYC).", "r²SCAN relaxation (6 atoms, 1,296 k-points, 5 steps): 11 s on 16 vCPUs (AMD EPYC).", "r²SCAN single point with band energies (6 atoms, 576 k-points, bands at 478 k-points): 15 s on 4 vCPUs (AMD EPYC).", "r²SCAN single point with density of states (6 atoms, 243 k-points, 1,944-point k-mesh for the density of states): 12 s on 4 vCPUs (AMD EPYC).", "r²SCAN+SOC single point with density of states (6 atoms, 243 k-points, 1,944-point k-mesh for the density of states): 12 s on 16 vCPUs (AMD EPYC).", "Together these used 13 vCPU-minutes."]}}